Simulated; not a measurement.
{"subject": "A step of wet etching: the Si–N bond of Si(NH₂)₃–NHSi(NH₂)₃, attacked in water by OH⁻, with 3 further water molecules", "context": "The cluster is a free molecule that stands for one site of silicon nitride, with no lattice to hold it. The etchant is met in TMAH, KOH and ammonia baths. Clusters and etchants are crossed systematically, so this needn't be a workable etch, and one step's rate isn't a film's etch rate.", "cluster_smiles": "N[Si](N)(N)[NH:2][Si:1](N)(N)N", "etchant_smiles": "[OH-:3]", "numbered_atoms": "1 is the centre, 2 leaves it, and 3 or an atom like it attacks. Protons on N, O, S and halogens are free to move, so the names are of the starting forms.", "total_charge": -1, "method": {"search": "A learned potential (OrbMol-v2), with a correction for the solvent that we fitted to DFT, searched at random for the complexes, intermediates and saddles, with protons passing directly or by way of the other molecules. It kept only paths on which the named etchant breaks the named bond, though a water may bind the centre too, and which leave the cluster's other bonds whole. So an attack by another of the molecules, on another bond or on a capping group may be faster. Most of that search ran on a quicker network that we taught to copy the potential, which then refined the lowest. All structures are closed shells, so no path by way of radicals, or of the solid's own electrons and holes, was searched.", "structures_and_vibrations": "B3LYP-D4 in PySCF, in a C-PCM continuum of water with SMD's radii (but at least 2 Å for metals), then converged the lowest candidates, followed each saddle downhill to both its ends by relaxations in short steps, and gave the vibrations, by differences of its forces. Its basis is def2-SVP on H to F, and def2-TZVP on heavier atoms without the main groups' f functions, with diffuse functions on N, chalcogens and halogens. Every structure, vibration and energy here is from DFT or beyond. ", "energies": "Final energies are single points by PySCF, in the def2-TZVPD basis with density fitting, in SMD's continuum of water at 25 °C, with SMD18's radii for Br and I and at least 2 Å for each metal. Elements past Kr have def2's scalar-relativistic core potentials, and there is no other relativity, no spin–orbit coupling and no counterpoise correction. The second continuum is C-PCM, with 1.2 times the van der Waals radii (1.32 Å for H, and at least 2.4 Å for metals) and no surface tensions. The values in a vacuum are on the same structures. There most ions with two or more negative charges don't bind their last electrons, which only the basis holds in. CCSD(T) is a composite estimate of its basis limit in a vacuum, with ωB97M-V's solvation energy added: Hartree–Fock in quadruple zeta, MP2's correlation extrapolated from triple and quadruple zeta (both by PySCF), and Psi4's DLPNO-CCSD(T) less its local MP2 in triple zeta, with its normal cut-offs, but for a tight one on pairs and looser ones on triples. The bases are jun-cc-pV(n+d)Z for H, B to F and Al to Cl, cc-pwCVnZ for the d block, and aug-cc-pwCVnZ less its highest diffuse shell for the heavier p block, with core potentials from Cu on. The d block's outer cores and the heavier p block's d shells are correlated, and other cores are frozen. On 14 small reactions of ours, the local approximation was 0.014 eV (0.6% of their mean size) from canonical CCSD(T) on average, and at most 0.04 eV (3%), and bound every complex a little too weakly.", "charges_and_bond_orders": "Charges, Wiberg's bond orders (both in intrinsic atomic orbitals) and frontier levels are ωB97M-V's in SMD. Atoms are numbered by their lines in that point's own structure, and angles are in degrees.", "free_energies": "A free energy adds to each method's energy the zero-point and thermal terms of a rigid rotor and harmonic oscillator, with Grimme's free-rotor entropy for soft modes, at 1 mol/L. Each state is the lowest arrangement that was found for it, with no symmetry number or entropy of conformers, so values are for one bond. Changes of conformer and of hydrogen bonds, the moves of protons away from an intermediate's centre or within the reactants' and products' complexes, and a metal's uptake of water are all taken to be fast.", "barriers_and_rates": "The barrier is the largest rise in free energy along the path, from the separate reactants, their complex, or any intermediate that is reached before that rise's top. B3LYP-D4, with estimated thermal terms, judges which minima off the path are so reached. But where such a minimum seemed deep enough to raise the barrier, and its way in lay within about 30 kJ/mol of that top, ωB97M-V at 25 °C settles it for all methods. Every method's barrier is along the path that is lowest by ωB97M-V, which needn't be its own lowest. Rates are Eyring's, with no tunnelling or recrossing. The continuum is that of pure water at 25 °C at every temperature, which is a rough stand-in for a hot or concentrated bath, and its own entropy is counted in the energy. Bringing molecules together costs a gas's entropy here, so a barrier from the separate reactants probably grows too fast with temperature, by roughly 15 kJ/mol in 100 K, and these rates give no reliable activation energy."}, "known_errors": "These calculations missed their check against measurements, in every method. On 31 measured rates of molecules in water, ωB97M-V's barriers are 13 kJ/mol (17%) off on average, which is over a hundredfold in rate. It orders 49 of 53 clearly different pairs of molecules' rates rightly, but its differences are about as far off as the measured ones are large. Against 19 etch rates of Si, Ge and their compounds, each taken as one site's barrier, it's 27 kJ/mol (30%) off, and orders only 16 of 21 clear pairs rightly, so it doesn't predict selectivities. Its 22 activation energies are 30 kJ/mol (51%) too low on average. No molecule tested an oxidation, fluoride's attack on Si, or any bond of Si or Ge but Si–O, and nothing tested HfO₂, ZrO₂, a low-k film or any III–V compound but AlN. For Si–N bonds, ωB97M-V's barriers are 38 kJ/mol (40%) too low on average against six etch rates of silicon nitride, and they wrongly make it faster than silica in dilute HF. Water's own path also runs in such a bath, so a barrier above water's doesn't mean that this etchant slows the step. In our own tests, three new searches in place of the one, with an earlier and less thorough way of following them up, moved 102 barriers by 4 kJ/mol (6%) on average, 13 of them by over 10, and by at most 26. Converging and vibrating the structures again in a triple-zeta basis on every atom moved 21 smaller cases' barriers by 1.2 kJ/mol (1.4%) on average, and by at most 4. The forces leave out the grid's response. Adding it, on a finer grid, moved 34 structures' free energies by 0.3 kJ/mol on average (0.4% of a typical barrier), and by at most 3.", "separate_reactants": {"about": "The zero of every level is the cluster alone at 1 mol/L, and the etchant together with its waters at 1 mol/L, each in the continuum.", "cluster": {"centre": "Si6", "centre's_charge": 1.73, "centre's_neighbours": [{"atoms": "Si6–N5", "group": "NH(Si), which leaves", "length_ang": 1.728, "bond_order": 0.76, "charge": -1.21, "hydrogen_bonds_accepted": 0}, {"atoms": "Si6–N7", "group": "NH₂", "length_ang": 1.723, "bond_order": 0.8, "charge": -1.06, "hydrogen_bonds_accepted": 0, "angle_from_the_leaving_atom": 121}, {"atoms": "Si6–N8", "group": "NH₂", "length_ang": 1.724, "bond_order": 0.79, "charge": -1.06, "hydrogen_bonds_accepted": 0, "angle_from_the_leaving_atom": 105}, {"atoms": "Si6–N9", "group": "NH₂", "length_ang": 1.728, "bond_order": 0.8, "charge": -1.06, "hydrogen_bonds_accepted": 0, "angle_from_the_leaving_atom": 104}], "highest_filled_eV": -8.994, "lowest_empty_eV": 0.73}, "etchant_with_its_waters": {"molecules": "OH⁻ + 3 H₂O", "highest_filled_eV": -9.85}}, "mechanism": "associative: the centre takes a new group, and the bond breaks afterwards", "lowest_path_found": [{"point": "the reactants' complex", "molecules": "Si₂H₁₃N₇ + OH⁻ + 3 H₂O", "free_energy_at_25_C_kJ_per_mol": {"ωB97M-V": 25.4, "PBE0-D3(BJ)": 19.5, "r²SCAN-D4": 18.8, "LC-ωPBE-D3(BJ)": 26.8, "ωB97M-V in C-PCM": 36.6}, "energy_without_thermal_terms_by_ωB97M-V_kJ_per_mol": -48.1, "centre": "Si6", "centre's_charge": 1.75, "centre's_neighbours": [{"atoms": "Si6–N5", "group": "NH(Si), which leaves", "length_ang": 1.727, "bond_order": 0.75, "charge": -1.2, "hydrogen_bonds_accepted": 0}, {"atoms": "Si6–N7", "group": "NH₂", "length_ang": 1.717, "bond_order": 0.81, "charge": -1.05, "hydrogen_bonds_accepted": 0, "angle_from_the_leaving_atom": 109}, {"atoms": "Si6–N8", "group": "NH₂", "length_ang": 1.741, "bond_order": 0.75, "charge": -1.03, "hydrogen_bonds_accepted": 1, "angle_from_the_leaving_atom": 106}, {"atoms": "Si6–N9", "group": "NH₂", "length_ang": 1.725, "bond_order": 0.79, "charge": -1.06, "hydrogen_bonds_accepted": 0, "angle_from_the_leaving_atom": 115}]}, {"point": "saddle 1", "what": "Between the two ends of its descents, Si6–O11 forms.", "unstable_mode_per_cm": "156i", "that_mode_mostly_changes": ["Si6–O11"], "free_energy_at_25_C_kJ_per_mol": {"ωB97M-V": 72.2, "PBE0-D3(BJ)": 71.7, "r²SCAN-D4": 66.9, "LC-ωPBE-D3(BJ)": 77.6, "ωB97M-V in C-PCM": 84.7}, "energy_without_thermal_terms_by_ωB97M-V_kJ_per_mol": -13.2, "centre": "Si6", "centre's_charge": 1.71, "centre's_neighbours": [{"atoms": "Si6–N5", "group": "NH(Si), which leaves", "length_ang": 1.734, "bond_order": 0.74, "charge": -1.2, "hydrogen_bonds_accepted": 0}, {"atoms": "Si6–N7", "group": "NH₂", "length_ang": 1.758, "bond_order": 0.73, "charge": -1.01, "hydrogen_bonds_accepted": 1, "angle_from_the_leaving_atom": 112}, {"atoms": "Si6–N8", "group": "NH₂", "length_ang": 1.732, "bond_order": 0.81, "charge": -1.04, "hydrogen_bonds_accepted": 0, "angle_from_the_leaving_atom": 120}, {"atoms": "Si6–N9", "group": "NH₂", "length_ang": 1.781, "bond_order": 0.69, "charge": -1.01, "hydrogen_bonds_accepted": 1, "angle_from_the_leaving_atom": 102}, {"atoms": "Si6–O11", "group": "OH", "length_ang": 2.489, "bond_order": 0.18, "charge": -1.03, "hydrogen_bonds_accepted": 1, "angle_from_the_leaving_atom": 78}]}, {"point": "intermediate 1", "what": "an adduct", "molecules": "Si₂H₁₄N₇O⁻ + 3 H₂O", "free_energy_at_25_C_kJ_per_mol": {"ωB97M-V": 47.0, "PBE0-D3(BJ)": 42.5, "r²SCAN-D4": 38.3, "LC-ωPBE-D3(BJ)": 49.9, "ωB97M-V in C-PCM": 56.4}, "energy_without_thermal_terms_by_ωB97M-V_kJ_per_mol": -50.2, "centre": "Si6", "centre's_charge": 1.69, "centre's_neighbours": [{"atoms": "Si6–N5", "group": "NH(Si), which leaves", "length_ang": 1.792, "bond_order": 0.68, "charge": -1.17, "hydrogen_bonds_accepted": 1}, {"atoms": "Si6–N7", "group": "NH₂", "length_ang": 1.783, "bond_order": 0.7, "charge": -0.99, "hydrogen_bonds_accepted": 1, "angle_from_the_leaving_atom": 122}, {"atoms": "Si6–N8", "group": "NH₂", "length_ang": 1.887, "bond_order": 0.56, "charge": -1.0, "hydrogen_bonds_accepted": 1, "angle_from_the_leaving_atom": 88}, {"atoms": "Si6–N9", "group": "NH₂", "length_ang": 1.791, "bond_order": 0.69, "charge": -1.0, "hydrogen_bonds_accepted": 1, "angle_from_the_leaving_atom": 116}, {"atoms": "Si6–O10", "group": "OH", "length_ang": 1.795, "bond_order": 0.54, "charge": -1.0, "hydrogen_bonds_accepted": 0, "angle_from_the_leaving_atom": 92}]}, {"point": "saddle 2", "what": "Between the two ends of its descents, H33 moves from O13 to N8.", "unstable_mode_per_cm": "1030i", "that_mode_mostly_changes": ["N8–H33", "O13–H33"], "free_energy_at_25_C_kJ_per_mol": {"ωB97M-V": 44.0, "PBE0-D3(BJ)": 35.6, "r²SCAN-D4": 27.8, "LC-ωPBE-D3(BJ)": 45.0, "ωB97M-V in C-PCM": 54.5}, "energy_without_thermal_terms_by_ωB97M-V_kJ_per_mol": -44.4, "note": "By ωB97M-V, with the thermal terms, it lies under a neighbouring minimum, and so is no barrier from that side.", "centre": "Si6", "centre's_charge": 1.7, "centre's_neighbours": [{"atoms": "Si6–N5", "group": "NH(Si), which leaves", "length_ang": 1.777, "bond_order": 0.69, "charge": -1.18, "hydrogen_bonds_accepted": 0}, {"atoms": "Si6–N7", "group": "NH₂", "length_ang": 1.786, "bond_order": 0.68, "charge": -1.0, "hydrogen_bonds_accepted": 1, "angle_from_the_leaving_atom": 119}, {"atoms": "Si6–N8", "group": "NH₂", "length_ang": 1.946, "bond_order": 0.49, "charge": -0.9, "hydrogen_bonds_accepted": 1, "angle_from_the_leaving_atom": 87}, {"atoms": "Si6–N9", "group": "NH₂", "length_ang": 1.755, "bond_order": 0.77, "charge": -1.05, "hydrogen_bonds_accepted": 0, "angle_from_the_leaving_atom": 119}, {"atoms": "Si6–O10", "group": "OH", "length_ang": 1.782, "bond_order": 0.55, "charge": -0.99, "hydrogen_bonds_accepted": 0, "angle_from_the_leaving_atom": 93}], "other_changing_bonds": [{"atoms": "N8–H33", "length_ang": 1.332, "bond_order": 0.42}, {"atoms": "O13–H33", "length_ang": 1.196, "bond_order": 0.45}]}, {"point": "intermediate 2", "what": "an adduct", "molecules": "Si₂H₁₅N₇O + OH⁻ + 2 H₂O", "free_energy_at_25_C_kJ_per_mol": {"ωB97M-V": 21.4, "PBE0-D3(BJ)": 19.8, "r²SCAN-D4": 13.2, "LC-ωPBE-D3(BJ)": 24.6, "ωB97M-V in C-PCM": 32.5}, "energy_without_thermal_terms_by_ωB97M-V_kJ_per_mol": -71.3, "centre": "Si6", "centre's_charge": 1.72, "centre's_neighbours": [{"atoms": "Si6–N5", "group": "NH(Si), which leaves", "length_ang": 1.76, "bond_order": 0.71, "charge": -1.19, "hydrogen_bonds_accepted": 0}, {"atoms": "Si6–N7", "group": "NH₂", "length_ang": 1.744, "bond_order": 0.78, "charge": -1.05, "hydrogen_bonds_accepted": 0, "angle_from_the_leaving_atom": 120}, {"atoms": "Si6–N8", "group": "NH₃", "length_ang": 2.102, "bond_order": 0.36, "charge": -0.79, "hydrogen_bonds_accepted": 0, "angle_from_the_leaving_atom": 85}, {"atoms": "Si6–N9", "group": "NH₂", "length_ang": 1.767, "bond_order": 0.71, "charge": -1.01, "hydrogen_bonds_accepted": 1, "angle_from_the_leaving_atom": 118}, {"atoms": "Si6–O10", "group": "OH", "length_ang": 1.742, "bond_order": 0.6, "charge": -0.98, "hydrogen_bonds_accepted": 0, "angle_from_the_leaving_atom": 96}]}, {"point": "saddle 3", "what": "Between the two ends of its descents, H20 moves from O12 to N5.", "unstable_mode_per_cm": "946i", "that_mode_mostly_changes": ["O12–H20", "N5–H20"], "free_energy_at_25_C_kJ_per_mol": {"ωB97M-V": 58.2, "PBE0-D3(BJ)": 55.0, "r²SCAN-D4": 42.9, "LC-ωPBE-D3(BJ)": 57.6, "ωB97M-V in C-PCM": 72.2}, "energy_without_thermal_terms_by_ωB97M-V_kJ_per_mol": -9.7, "centre": "Si6", "centre's_charge": 1.71, "centre's_neighbours": [{"atoms": "Si6–N5", "group": "NH₂(Si), which leaves", "length_ang": 1.899, "bond_order": 0.53, "charge": -1.05, "hydrogen_bonds_accepted": 0}, {"atoms": "Si6–N7", "group": "NH₂", "length_ang": 1.731, "bond_order": 0.79, "charge": -1.05, "hydrogen_bonds_accepted": 0, "angle_from_the_leaving_atom": 95}, {"atoms": "Si6–N8", "group": "NH₃", "length_ang": 2.078, "bond_order": 0.36, "charge": -0.76, "hydrogen_bonds_accepted": 0, "angle_from_the_leaving_atom": 178}, {"atoms": "Si6–N9", "group": "NH₂", "length_ang": 1.732, "bond_order": 0.79, "charge": -1.05, "hydrogen_bonds_accepted": 0, "angle_from_the_leaving_atom": 93}, {"atoms": "Si6–O10", "group": "OH", "length_ang": 1.674, "bond_order": 0.71, "charge": -0.99, "hydrogen_bonds_accepted": 0, "angle_from_the_leaving_atom": 94}], "other_changing_bonds": [{"atoms": "N5–H20", "length_ang": 1.236, "bond_order": 0.49}, {"atoms": "O12–H20", "length_ang": 1.298, "bond_order": 0.36}]}, {"point": "intermediate 3", "what": "an adduct", "molecules": "Si₂H₁₆N₇O⁺ + 2 OH⁻ + H₂O", "free_energy_at_25_C_kJ_per_mol": {"ωB97M-V": 57.8, "PBE0-D3(BJ)": 58.2, "r²SCAN-D4": 48.3, "LC-ωPBE-D3(BJ)": 58.3, "ωB97M-V in C-PCM": 74.6}, "energy_without_thermal_terms_by_ωB97M-V_kJ_per_mol": -17.9, "centre": "Si6", "centre's_charge": 1.71, "centre's_neighbours": [{"atoms": "Si6–N5", "group": "NH₂(Si), which leaves", "length_ang": 1.941, "bond_order": 0.48, "charge": -0.98, "hydrogen_bonds_accepted": 0}, {"atoms": "Si6–N7", "group": "NH₂", "length_ang": 1.729, "bond_order": 0.79, "charge": -1.05, "hydrogen_bonds_accepted": 0, "angle_from_the_leaving_atom": 93}, {"atoms": "Si6–N8", "group": "NH₃", "length_ang": 2.032, "bond_order": 0.39, "charge": -0.76, "hydrogen_bonds_accepted": 0, "angle_from_the_leaving_atom": 179}, {"atoms": "Si6–N9", "group": "NH₂", "length_ang": 1.728, "bond_order": 0.8, "charge": -1.05, "hydrogen_bonds_accepted": 0, "angle_from_the_leaving_atom": 92}, {"atoms": "Si6–O10", "group": "OH", "length_ang": 1.672, "bond_order": 0.72, "charge": -0.99, "hydrogen_bonds_accepted": 0, "angle_from_the_leaving_atom": 93}], "imaginary_modes_counted_as_real_per_cm": ["68i"]}, {"point": "saddle 4", "what": "Between the two ends of its descents, Si6–N5 breaks, H31 moves from N8 to O13 and H33 moves from O10 to O12.", "unstable_mode_per_cm": "895i", "that_mode_mostly_changes": ["O13–H31", "N8–H31"], "free_energy_at_25_C_kJ_per_mol": {"ωB97M-V": 67.6, "PBE0-D3(BJ)": 60.5, "r²SCAN-D4": 51.5, "LC-ωPBE-D3(BJ)": 64.1, "ωB97M-V in C-PCM": 87.5}, "energy_without_thermal_terms_by_ωB97M-V_kJ_per_mol": -6.4, "centre": "Si6", "centre's_charge": 1.71, "centre's_neighbours": [{"atoms": "Si6–N5", "group": "NH₂(Si), which leaves", "length_ang": 2.125, "bond_order": 0.35, "charge": -0.97, "hydrogen_bonds_accepted": 0}, {"atoms": "Si6–N7", "group": "NH₂", "length_ang": 1.746, "bond_order": 0.75, "charge": -1.02, "hydrogen_bonds_accepted": 1, "angle_from_the_leaving_atom": 89}, {"atoms": "Si6–N8", "group": "NH₃", "length_ang": 1.882, "bond_order": 0.54, "charge": -0.86, "hydrogen_bonds_accepted": 0, "angle_from_the_leaving_atom": 178}, {"atoms": "Si6–N9", "group": "NH₂", "length_ang": 1.733, "bond_order": 0.8, "charge": -1.04, "hydrogen_bonds_accepted": 0, "angle_from_the_leaving_atom": 87}, {"atoms": "Si6–O10", "group": "OH", "length_ang": 1.672, "bond_order": 0.72, "charge": -0.98, "hydrogen_bonds_accepted": 0, "angle_from_the_leaving_atom": 87}], "other_changing_bonds": [{"atoms": "N8–H31", "length_ang": 1.232, "bond_order": 0.51}, {"atoms": "O13–H31", "length_ang": 1.29, "bond_order": 0.37}]}, {"point": "the products' complex", "molecules": "SiH₈N₄ + SiH₆N₃O⁻ + 3 H₂O", "free_energy_at_25_C_kJ_per_mol": {"ωB97M-V": -18.5, "PBE0-D3(BJ)": -22.5, "r²SCAN-D4": -27.8, "LC-ωPBE-D3(BJ)": -12.8, "ωB97M-V in C-PCM": -12.5}, "energy_without_thermal_terms_by_ωB97M-V_kJ_per_mol": -96.1, "centre": "Si6", "centre's_charge": 1.74, "centre's_neighbours": [{"atoms": "Si6–N5", "group": "NH₂(Si), which leaves", "length_ang": 3.84, "bond_order": 0, "charge": -1.03, "hydrogen_bonds_accepted": 1}, {"atoms": "Si6–N7", "group": "NH₂", "length_ang": 1.765, "bond_order": 0.69, "charge": -1.03, "hydrogen_bonds_accepted": 1}, {"atoms": "Si6–N8", "group": "NH₂", "length_ang": 1.742, "bond_order": 0.77, "charge": -1.06, "hydrogen_bonds_accepted": 0}, {"atoms": "Si6–N9", "group": "NH₂", "length_ang": 1.726, "bond_order": 0.78, "charge": -1.07, "hydrogen_bonds_accepted": 0}, {"atoms": "Si6–O10", "group": "O", "length_ang": 1.604, "bond_order": 0.91, "charge": -1.07, "hydrogen_bonds_accepted": 3}]}], "barrier": {"at_25_C_kJ_per_mol": {"ωB97M-V": 72.2, "PBE0-D3(BJ)": 71.7, "r²SCAN-D4": 66.9, "LC-ωPBE-D3(BJ)": 77.6, "ωB97M-V in C-PCM": 87.5}, "range_over_the_methods_kJ_per_mol": 20.6, "that_range_as_percent_of_ωB97M-V's_barrier": 29, "by_ωB97M-V_it_runs": "from the separate reactants to saddle 1", "its_parts_by_ωB97M-V_kJ_per_mol": {"energy_in_a_vacuum": -38.1, "the_continuum": 24.9, "zero_point_energy": 21.7, "thermal_enthalpy": -8.2, "minus_T_times_entropy": 71.9}, "the_same_rise_by_the_structures'_B3LYP-D4_kJ_per_mol": 79.6}, "rates": [{"celsius": 25, "barrier_by_ωB97M-V_kJ_per_mol": 72.2, "log10_of_the_rate_per_second_with_1_mol_per_L_of_etchant": {"ωB97M-V": 0.1, "PBE0-D3(BJ)": 0.2, "r²SCAN-D4": 1.1, "LC-ωPBE-D3(BJ)": -0.8, "ωB97M-V in C-PCM": -2.5}, "log10_of_the_dilute_rate_constant_from_the_separate_reactants_by_ωB97M-V_L_per_mol_s": 0.1}, {"celsius": 80, "barrier_by_ωB97M-V_kJ_per_mol": 84.9, "log10_of_the_rate_per_second_with_1_mol_per_L_of_etchant": {"ωB97M-V": 0.3, "PBE0-D3(BJ)": 0.4, "r²SCAN-D4": 1.1, "LC-ωPBE-D3(BJ)": -0.5, "ωB97M-V in C-PCM": -1.9}}], "net_reaction": {"about": "That bond's reaction with the neutral reagent, between separate molecules in the continuum with no explicit water, each at 1 mol/L but for water, which is pure. Against eight measured equilibria, ωB97M-V's net reactions are 28 kJ/mol (109%) too favourable for the four in which HF replaces a borate's OH, and 6 (47%) off on average for the rest.", "smiles": "N[Si](N)(N)N[Si](N)(N)N + O >> N[Si](N)(N)N + N[Si](N)(N)O", "free_energy_at_25_C_kJ_per_mol": {"ωB97M-V": -43.6, "PBE0-D3(BJ)": -40.4, "r²SCAN-D4": -46.1, "LC-ωPBE-D3(BJ)": -39.2, "CCSD(T)": -43.1, "ωB97M-V in C-PCM": -48.2}, "energy_without_thermal_terms_by_ωB97M-V_kJ_per_mol": -26.8}, "other_saddles_or_held_points": {"about": "These are the structures' own B3LYP-D4 energies, with no thermal terms, above the reactants' complex. None is on the paths above.", "list": [{"between": ["the products' complex", "an adduct"], "is_a_saddle": true, "energy_kJ_per_mol": 39.3, "changing_bonds_ang": ["N–Si 2.47"]}, {"between": ["the products' complex", "an adduct"], "is_a_saddle": true, "energy_kJ_per_mol": 40.4, "changing_bonds_ang": ["N–Si 2.46"]}, {"between": ["intermediate 2", "an adduct"], "is_a_saddle": true, "energy_kJ_per_mol": 44.5, "changing_bonds_ang": ["N–H 1.22", "O–H 1.30"]}, {"between": ["intermediate 1", "an adduct"], "is_a_saddle": true, "energy_kJ_per_mol": 49.3, "changing_bonds_ang": ["N–H 1.28", "O–H 1.25"]}, {"between": ["intermediate 3", "an adduct"], "is_a_saddle": true, "energy_kJ_per_mol": 52.5, "changing_bonds_ang": ["O–H 1.20", "O–H 1.23"]}, {"between": ["intermediate 2", "an adduct"], "is_a_saddle": true, "energy_kJ_per_mol": 59.8, "changing_bonds_ang": ["N–H 1.18", "O–H 1.38"]}]}, "starts_in_the_search": 9015, "series": ["Si(NH₂)₃ bound to N, in which what changes is the group that leaves", "M(NH₂)₃–NHM(NH₂)₃, in which what changes is the element M", "Si(NH₂)₃–NHSi(NH₂)₃ with each etchant"], "structures_ang": {"the separate cluster": ["N 0.665 1.575 -2.107", "Si 1.224 0.614 -0.791", "N 1.332 -0.965 -1.476", "N 2.629 1.459 -0.245", "N 0.266 0.432 0.635", "Si -1.153 -0.499 0.961", "N -1.053 -2.204 1.181", "N -2.139 -0.341 -0.444", "N -1.681 0.076 2.503", "H -0.098 1.233 -2.685", "H 0.601 2.585 -1.997", "H 1.801 -1.103 -2.368", "H 1.472 -1.768 -0.868", "H 3.324 1.746 -0.932", "H 3.092 1.156 0.610", "H 0.599 0.973 1.432", "H -0.593 -2.575 2.010", "H -0.869 -2.800 0.378", "H -3.013 -0.858 -0.514", "H -2.219 0.563 -0.904", "H -1.711 1.079 2.677", "H -2.477 -0.377 2.947"], "the reactants' complex": ["N 1.798 -1.400 -1.988", "Si 0.904 -1.405 -0.522", "N -0.530 -2.320 -0.849", "N 1.529 -2.131 0.929", "N 0.690 0.250 -0.116", "Si 0.436 1.624 -1.130", "N 1.953 2.336 -1.501", "N -0.593 2.693 -0.219", "N -0.296 1.272 -2.652", "O -2.728 -0.550 -0.009", "O -0.532 -2.043 2.979", "O -1.993 0.103 2.452", "O -0.255 2.078 2.591", "H 1.944 -2.265 -2.505", "H 2.589 -0.770 -2.104", "H -0.770 -3.101 -0.241", "H -0.766 -2.541 -1.814", "H 1.715 -3.134 0.900", "H 2.322 -1.666 1.369", "H -1.988 -1.120 -0.318", "H 2.004 3.135 -2.131", "H 2.665 2.405 -0.777", "H -0.567 3.675 -0.496", "H -1.573 2.414 -0.135", "H -1.299 1.088 -2.655", "H 0.171 0.584 -3.242", "H -2.470 -0.292 0.932", "H 0.162 -2.050 2.279", "H -1.095 -1.227 2.786", "H 0.537 0.432 0.877", "H -0.939 1.332 2.582", "H -2.740 0.176 3.063", "H -0.284 2.417 1.666"], "saddle 1": ["N -2.255 -1.580 0.241", "Si -1.073 -0.738 1.201", "N 0.009 -1.975 1.685", "N -1.542 -0.009 2.708", "N -0.505 0.521 0.180", "Si 1.060 0.918 -0.455", "N 1.498 -0.103 -1.817", "N 1.604 2.562 -0.466", "N 2.135 0.317 0.831", "O -1.756 -0.040 -3.346", "O -0.448 1.867 -2.193", "O -0.391 -2.227 -1.926", "O 1.112 1.074 3.332", "H -2.917 -1.019 -0.295", "H -2.760 -2.347 0.687", "H 0.360 -2.651 1.011", "H 0.680 -1.818 2.432", "H -2.071 0.861 2.652", "H -1.963 -0.609 3.418", "H -1.225 0.892 -0.440", "H 2.471 -0.411 -1.822", "H 1.260 0.261 -2.737", "H 1.018 3.252 -0.925", "H 1.969 2.929 0.412", "H 3.108 0.600 0.713", "H 2.132 -0.696 0.952", "H -1.364 -0.852 -2.973", "H -1.222 0.720 -2.902", "H 0.089 2.331 -2.851", "H -1.032 -2.088 -1.189", "H 0.303 -1.520 -1.812", "H 1.522 0.848 2.448", "H 0.192 0.730 3.247"], "intermediate 1": ["N 1.274 -1.147 2.266", "Si -0.317 -0.657 1.767", "N -1.158 -2.140 1.414", "N -1.359 0.164 2.872", "N -0.075 0.434 0.469", "Si 0.737 0.269 -1.120", "N 0.010 -0.673 -2.448", "N -0.228 1.779 -1.713", "N 2.310 1.110 -1.282", "O 1.572 -1.237 -0.616", "O 2.219 2.257 1.249", "O -2.267 -1.708 -1.215", "O -2.868 1.130 -1.505", "H 1.940 -0.418 2.521", "H 1.362 -1.931 2.912", "H -1.973 -2.364 1.983", "H -0.605 -2.985 1.272", "H -1.667 -0.320 3.713", "H -1.173 1.142 3.087", "H -0.820 1.129 0.433", "H 0.530 -1.493 -2.752", "H -0.323 -0.162 -3.264", "H 0.009 2.048 -2.671", "H -0.037 2.611 -1.149", "H 3.129 0.515 -1.393", "H 2.360 1.880 -1.947", "H 1.732 -1.296 0.344", "H 1.358 1.818 1.391", "H 2.416 1.915 0.327", "H -1.933 -1.867 -0.297", "H -1.453 -1.375 -1.699", "H -2.812 0.166 -1.347", "H -1.892 1.407 -1.603"], "saddle 2": ["N 1.367 -1.158 2.474", "Si -0.062 -0.450 1.796", "N -1.161 -1.774 1.536", "N -1.002 0.685 2.725", "N 0.436 0.430 0.423", "Si 1.328 0.010 -1.056", "N 0.507 -0.934 -2.331", "N 0.556 1.604 -1.862", "N 2.948 0.648 -1.270", "O 1.938 -1.519 -0.374", "O -2.781 2.058 0.857", "O -1.971 -1.555 -1.233", "O -1.961 1.467 -1.676", "H 2.143 -0.540 2.711", "H 1.270 -1.876 3.190", "H -2.040 -1.767 2.053", "H -0.780 -2.720 1.542", "H -1.510 0.314 3.529", "H -0.520 1.535 3.018", "H -0.136 1.262 0.307", "H 0.917 -1.846 -2.522", "H 0.320 -0.468 -3.218", "H 0.839 1.726 -2.837", "H 0.863 2.456 -1.385", "H 3.749 0.027 -1.198", "H 3.140 1.432 -1.887", "H 1.979 -1.528 0.600", "H -2.446 1.848 -0.058", "H -2.205 1.550 1.476", "H -1.748 -1.620 -0.273", "H -1.085 -1.353 -1.659", "H -2.119 0.509 -1.609", "H -0.774 1.548 -1.788"], "intermediate 2": ["N 0.364 -1.204 2.642", "Si -0.886 -0.947 1.481", "N -1.931 0.203 2.264", "N -1.450 -2.555 1.148", "N -0.551 -0.241 -0.045", "Si 0.329 -0.842 -1.445", "N -0.533 -1.420 -2.846", "N 0.035 1.080 -2.245", "N 2.050 -0.460 -1.568", "O 0.663 -2.426 -0.802", "O 2.616 1.456 0.458", "O 0.513 2.956 -0.131", "O -0.497 2.741 2.307", "H 1.066 -1.915 2.446", "H 0.814 -0.386 3.048", "H -2.200 -0.004 3.225", "H -2.760 0.497 1.748", "H -1.559 -3.200 1.928", "H -2.238 -2.657 0.509", "H -0.729 0.761 -0.042", "H -1.128 -0.835 -3.426", "H -0.836 -2.390 -2.868", "H 0.566 1.242 -3.104", "H -0.947 1.236 -2.484", "H 2.663 -1.270 -1.486", "H 2.366 0.104 -2.355", "H -0.031 -2.748 -0.192", "H 1.848 2.078 0.260", "H 2.472 0.726 -0.199", "H 0.724 3.876 -0.342", "H 0.291 1.828 -1.561", "H -0.124 2.836 1.372", "H -0.978 1.881 2.306"], "saddle 3": ["N -1.268 1.537 -2.202", "Si -0.906 -0.092 -1.796", "N -2.433 -0.831 -1.506", "N 0.013 -0.856 -3.033", "N 0.082 -0.277 -0.349", "Si -0.155 0.647 1.294", "N -1.875 0.449 1.330", "N -0.360 1.662 3.096", "N 0.611 2.085 0.707", "O 0.755 -0.443 2.179", "O 2.856 -2.608 -0.565", "O 2.470 0.030 -1.135", "O 0.798 -2.805 1.096", "H -1.759 2.118 -1.524", "H -0.546 2.084 -2.665", "H -2.467 -1.806 -1.212", "H -3.198 -0.634 -2.149", "H -0.372 -0.928 -3.972", "H 1.018 -0.695 -3.070", "H 1.252 -0.093 -0.702", "H -2.490 0.918 1.987", "H -2.379 0.071 0.530", "H -0.888 2.537 3.030", "H -0.836 1.076 3.786", "H 1.101 2.097 -0.182", "H 0.883 2.868 1.292", "H 2.940 0.568 -0.482", "H 2.785 -1.643 -0.795", "H 2.098 -2.746 0.084", "H 0.105 -1.277 -0.101", "H 0.553 1.893 3.495", "H 0.812 -3.521 1.746", "H 0.802 -1.387 1.792"], "intermediate 3": ["N -1.482 1.430 -2.094", "Si -0.862 -0.127 -1.755", "N -2.235 -1.103 -1.432", "N 0.202 -0.642 -2.993", "N 0.144 -0.264 -0.285", "Si -0.139 0.734 1.356", "N -1.858 0.576 1.266", "N -0.394 1.798 3.068", "N 0.705 2.104 0.725", "O 0.703 -0.374 2.282", "O 2.620 -2.702 -0.802", "O 2.728 -0.082 -1.274", "O 0.705 -2.678 1.088", "H -2.100 1.886 -1.427", "H -0.875 2.113 -2.543", "H -2.110 -2.074 -1.153", "H -3.060 -1.007 -2.020", "H -0.067 -0.585 -3.973", "H 1.202 -0.486 -2.867", "H 1.155 -0.116 -0.579", "H -2.478 0.793 2.039", "H -2.300 -0.045 0.590", "H -0.910 2.674 2.941", "H -0.901 1.252 3.769", "H 1.216 2.068 -0.151", "H 0.965 2.916 1.274", "H 3.405 0.317 -0.709", "H 2.691 -1.712 -0.979", "H 1.900 -2.777 -0.115", "H 0.157 -1.261 0.033", "H 0.505 2.041 3.492", "H 0.055 -3.351 1.334", "H 0.713 -1.316 1.894"], "saddle 4": ["N -1.071 1.497 -2.274", "Si -0.347 -0.044 -2.213", "N -1.621 -1.133 -1.840", "N 0.593 -0.157 -3.644", "N 0.807 -0.357 -0.894", "Si 0.621 0.419 1.076", "N -1.041 -0.117 1.091", "N 0.482 1.155 2.802", "N 1.211 1.915 0.431", "O 1.740 -0.734 1.537", "O -0.903 -2.973 1.572", "O 1.326 -2.923 0.152", "O -1.172 3.053 2.961", "H -1.749 1.782 -1.572", "H -0.556 2.297 -2.634", "H -1.407 -2.093 -1.573", "H -2.476 -1.104 -2.393", "H 0.161 0.028 -4.548", "H 1.299 -0.886 -3.732", "H 1.743 -0.045 -1.169", "H -1.522 -0.328 0.216", "H -1.678 0.355 1.730", "H 0.205 0.442 3.480", "H 1.386 1.503 3.132", "H 1.201 2.122 -0.562", "H 1.104 2.770 0.971", "H 2.019 -3.591 0.056", "H -0.050 -3.091 1.055", "H -1.030 -1.996 1.526", "H 0.928 -1.380 -0.729", "H -0.328 2.081 2.872", "H -1.571 3.142 2.083", "H 1.692 -1.610 1.034"], "the products' complex": ["N -3.123 0.483 2.465", "Si -1.501 0.293 1.915", "N -0.537 1.458 2.766", "N -0.630 -1.181 2.139", "N -1.619 0.465 0.204", "Si 1.773 -0.517 -1.302", "N 0.870 -1.656 -2.302", "N 3.388 -0.472 -1.953", "N 1.999 -1.115 0.301", "O 0.935 0.850 -1.270", "O -0.738 1.439 -3.171", "O -1.683 -2.059 -1.152", "O 1.218 2.591 0.709", "H -3.309 0.508 3.466", "H -3.876 -0.002 1.980", "H 0.203 1.119 3.380", "H -1.004 2.253 3.200", "H -0.349 -1.449 3.081", "H -0.943 -2.004 1.626", "H -2.309 1.134 -0.138", "H 1.320 -2.561 -2.448", "H 0.601 -1.298 -3.221", "H 4.067 0.140 -1.500", "H 3.487 -0.384 -2.963", "H 1.197 -1.128 0.937", "H 2.572 -1.945 0.438", "H -0.737 0.598 -0.313", "H -0.069 1.213 -2.442", "H -0.383 2.233 -3.596", "H -0.778 -1.961 -1.557", "H -1.794 -1.213 -0.652", "H 1.135 1.925 -0.039", "H 0.618 2.246 1.410"]}, "run_times": ["search by a learned potential (OrbMol-v2) plus a model of solvation (33 atoms): 778 s on 32 vCPUs (AMD EPYC).", "convergence of saddles, with the descents to their ends, by B3LYP-D4 in C-PCM water, in PySCF, 11 runs (33 atoms): 439 to 1,660 s each on 16 vCPUs (AMD EPYC, Intel Xeon).", "relaxation of the lowest candidates by B3LYP-D4 in C-PCM water, in PySCF, 7 runs (33 atoms): 56 to 677 s each on 16 vCPUs (AMD EPYC, Intel Xeon).", "vibrations by B3LYP-D4 in C-PCM water, in PySCF, 9 runs (33 atoms): 750 to 1,339 s each on 32 vCPUs (AMD EPYC, Intel Xeon).", "def2-TZVPD single points in PySCF, in four functionals in SMD water, and in ωB97M-V also in C-PCM and a vacuum, 14 runs (33 atoms): 627 to 941 s each on 8 vCPUs (AMD EPYC, Intel Xeon).", "search by a learned potential (OrbMol-v2) plus a model of solvation, 4 runs (11 to 22 atoms): 99 to 298 s each on 16 vCPUs (AMD EPYC).", "relaxation of the lowest candidates by B3LYP-D4 in C-PCM water, in PySCF (22 atoms): 317 s on 8 vCPUs (AMD EPYC).", "vibrations by B3LYP-D4 in C-PCM water, in PySCF (22 atoms): 383 s on 16 vCPUs (AMD EPYC).", "relaxation of the lowest candidates by B3LYP-D4 in C-PCM water, in PySCF, 4 runs (3 to 13 atoms): 17 to 146 s each on 4 vCPUs (AMD EPYC).", "vibrations by B3LYP-D4 in C-PCM water, in PySCF, 4 runs (3 to 13 atoms): 7 to 191 s each on 4 vCPUs (AMD EPYC).", "search by a learned potential (OrbMol-v2) plus a model of solvation (3 atoms): 10 s on 4 vCPUs (AMD EPYC).", "def2-TZVPD single points in PySCF, in four functionals in SMD water, and in ωB97M-V also in C-PCM and a vacuum, 5 runs (3 to 22 atoms): 18 to 472 s each on 4 vCPUs (AMD EPYC)."]}